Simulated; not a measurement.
{"formula": "Cs2RbAgBr5", "space_group": "Cmc2_1", "property": "plasma frequency and Fermi velocity", "method": {"name": "r²SCAN+rVV10", "program": "The DFT code and BoltzTraP2 26.3.1", "known_error": "In our tests on 28 metals, its plasma frequencies missed the measured ones by 13% in the median and were mostly too high, most of all in the magnets Fe and FeSn, at 1.7 and 2.6 times the measured."}, "notes": ["BoltzTraP2 interpolated the bands from 168 irreducible k-points. The sums over the Fermi surface are at 300 K, without spin–orbit coupling. The plasma frequency is Drude's, unscreened. All electrons are taken to have one mean free path λ, which isn't calculated. Correlations that make electrons heavier are left out."], "caution": "Some of these results are doubtful; see the notes after them.", "structure": {"cell": {"a": 5.163, "b": 19.662, "c": 12.939}, "sites": [["Cs", "4a", 0, 0.0786, 0], ["Cs", "4a", 0, 0.1957, 0.3448], ["Rb", "4a", 0, 0.141, 0.6288], ["Ag", "4a", 0, 0.5115, 0.272], ["Br", "4a", 0, -0.0128, 0.7593], ["Br", "4a", 0, 0.2546, 0.0434], ["Br", "4a", 0, 0.3808, 0.3072], ["Br", "4a", 0, 0.3716, 0.683], ["Br", "4a", 0, 0.4458, 0.9889]], "relaxed_in": "r²SCAN+rVV10", "starting_structure": "a calculated one from the Alexandria database"}, "values": {"plasma_frequency_eV": 1.2, "rms_fermi_velocity_1e5_m_per_s": 3.04, "resistivity_times_mean_free_path_1e-16_ohm_m2": 121, "lowest_plasma_frequency_eV": 0.13, "highest_plasma_frequency_eV": 2.06, "resistivity_times_mean_free_path_along_best_axis_1e-16_ohm_m2": 41.9, "resistivity_times_mean_free_path_along_worst_axis_1e-16_ohm_m2": null}, "ground_state": {"method": "r²SCAN+rVV10", "program": "dft", "energy_above_hull_meV_per_atom": 63, "magnetic_order": "none"}, "notes_on_the_results": {"notes": ["The plasma frequency is 2.06 eV along a, 0.15 along b and 0.13 along c, with a root mean square of 1.20. On their own k-mesh, these sums have 0.22 states per eV and atom at the Fermi level.", "The resistivity times λ is 41.9 × 10⁻¹⁶ Ω m² along a, 2100 along b and 2400 along c, with a harmonic mean of 121. A product of over 999 isn't given as a value, since it is only rough, and the k-mesh's noise can make it far too low.", "A plasma frequency under 0.2 eV may be mostly the k-mesh's noise.", "Its free electrons move almost only along one direction. Such a metal often opens a gap by a Peierls distortion, which needs a larger cell or less symmetry than the relaxation allows.", "The remaining notes are on the crystal's structure and ground state.", "The crystal's relaxation moved far from the starting structure.", "By the formula's charges, there are holes on its Ag or its anions, which r²SCAN+rVV10 may spread too far. So the real crystal may have moments or a gap, as most other salts with such holes do in our calculations."]}, "run_times": {"this_property": ["r²SCAN+rVV10 single point with band energies, 5 runs (18 atoms, 80 k-points): from 16 s (bands at 28 k-points) to 3.8 min (bands at 320 k-points) on 16 vCPUs, summing to 7.1 min.", "BoltzTraP2, band interpolation and Boltzmann transport, 3 runs (18 atoms, 6 bands): from 3 s (28 irreducible k-points) to 4 s (168 irreducible k-points) on 4 vCPUs (AMD EPYC), summing to 11 s.", "Together these used 1.9 vCPU-hours."]}}